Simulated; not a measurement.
{"formula": "Sc2Pd6B", "space_group": "R-3m", "property": "optical response and colour of a metal", "method": {"name": "r²SCAN", "program": "dft", "known_error": "In our tests on 21 metals, its reflectance near 633 nm missed the measured one by 4 percentage points in the median, but by 19 to 28 in copper, TiN and AuAl₂, and in an earlier test by 38 in VN."}, "notes": ["The spectrum is that of independent particles, without local fields or spin–orbit coupling. The free electrons' damping isn't calculated, but taken as 0.1 eV. The transitions between bands are smeared by 0.1 eV, and their lifetimes, which would smooth peaks and dips, are left out.", "A reflectance is a flat surface's at normal incidence, and the colour is that of its mirror reflection in daylight. They and ε are means over polarisations. The film is free-standing and has that mean ε, and the sunlight is AM1.5G. The sphere is far smaller than the wavelength, and a value for a range is a mean over photon energy.", "The lowest plasmon is taken as the first energy at which ε₁ rises through zero with an ε₂ under 2, or under 5 if that zero is sharp. The strongest peak of energy loss can lie far higher. Over 8 eV ε₁ often grazes zero, so the plasmon can be many eV wide, and another zero could have counted. Its energy hasn't been tested against measurement."], "structure": {"cell": {"a": 5.66, "c": 14.577}, "sites": [["Sc", "6c", 0, 0, 0.2523], ["Pd", "18h", 0.1638, 0.8362, 0.5795], ["B", "3a", 0, 0, 0]], "relaxed_in": "r²SCAN", "starting_structure": "a calculated one from the Alexandria database"}, "values": {"unscreened_plasma_energy_of_free_electrons_eV": 3.08, "least_unscreened_plasma_energy_over_polarisations_eV": 2.66, "polarisation_of_plasmon_and_onset": "along c", "lowest_plasmon_eV": 9.73, "interband_onset_eV": null, "reflectance_percent": {"450 nm": 58, "550 nm": 59, "633 nm": 55, "650 nm": 54}, "permittivity_at_633_nm": {"ε1": 14, "ε2": 30}, "interband_ε2": {"0.5 eV": 64, "0.75 eV": 25, "1 eV": 20, "1.25 eV": 18, "1.5 eV": 18, "2 eV": 31, "3 eV": 16, "5 eV": 7.9}, "colour_CIELAB": {"L*": 81, "a*": -4, "b*": 0, "C*": 4}, "sunlight_absorbed_by_an_opaque_piece_percent": 45, "daylight_through_a_10_nm_film_percent": 13, "width_of_hyperbolic_range_eV": 0.0, "absorption_of_a_small_sphere_in_water_um2_per_um3": {"400 to 700 nm": 11, "700 to 1350 nm": 4.6}, "mean_interband_ε2_from_800_to_2500_nm": 24}, "ground_state": {"method": "r²SCAN", "program": "dft", "energy_above_hull_meV_per_atom": 0, "magnetic_order": "none"}, "notes_on_the_results": {"notes": ["The free electrons' plasma energy is 3.08 eV (2.7 across c and 3.8 along c). The plasmon is given for light polarised along c, where the crystal conducts best. That polarisation's ε₁ first rises through zero at 1.26 eV, but with an ε₂ of 13 that is too damped to count as a plasmon. The lowest zero that is sharp, or has little loss, is the plasmon at 9.73 eV.", "Up to 8 eV, the mean ε₂ of the transitions between bands has local peaks of 32 at 2.2 eV and 16 at 4.0 eV. For light polarised along c, the ε₂ of the transitions between bands is already over 1 at 0.3 eV, the lowest energy that is looked at, so no onset is given. A clear window, in which it stays under 1 just above the plasmon, is looked for only where the plasmon lies under 5 eV.", "At 633 nm, depending on the polarisation, it reflects 57% across c and 52% along c, a contrast of 5 points.", "Between 0.5 and 5 eV, a small sphere of it in water absorbs with its most prominent peak at 3.32 eV, where its cross-section for each volume is 36 μm² per μm³ and ε is −2.2 + 9.4i. By 5 eV that cross-section has risen further, to 68. The sphere's plasmon needs ε₁ near −3.5 and a small ε₂.", "From 0.59 eV to 1.25 eV, ε₁ is negative for one polarisation and positive for another, and that is the widest of several such stretches. But to count as hyperbolic it has to be larger in size than ε₂ in both, and no such range is 0.05 eV wide. Within that stretch it comes nearest at 0.99 eV, where ε is 15 + 22i across c and −12 + 17i along c."]}, "run_times": {"this_property": ["r²SCAN single point with independent-particle optics (9 atoms, 448 k-points, 150 bands, k·p interpolation between the k-points): 2.0 min on 4 vCPUs (AMD EPYC)."]}}